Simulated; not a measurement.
{"formula": "ZnSnSb2", "space_group": "I-42d", "property": "point defect", "of": {"defect": "Al on Sn's site"}, "method": {"name": "r²SCAN+rVV10 supercell at one k-point, searched from several starting structures in PBEsol, corrected for its size, and set against HSE06's band edges", "program": "VASP 6.6.1, with our DFT code for the band edges and the permittivity, and pydefect 0.10.1 for the correction", "known_error": "Twenty-four acceptors' levels were 0.26 eV from measured ones on average, and mostly too deep; formation energies were 0.5 eV off for Schottky and Frenkel pairs, nearly all in halides, and a like calculation of neutral oxygen vacancies was 0.8 eV off."}, "notes": ["Only the nearest neighbours are listed, so longer bonds may be left out.", "The remaining notes are on the crystal's structure and ground state.", "With spin–orbit coupling a gap in r²SCAN+rVV10 is usually too narrow, so it needn't be nearer the real one than the gap without."], "caution": "Some of these results are doubtful; see the notes after them.", "values": {"host_band_gap_eV": 0.57, "stable_charges": [0, -1], "transition_levels": [{"charges": "0/-1", "above_valence_band_eV": 0.02, "below_conduction_band_eV": 0.56, "kind": "shallow acceptor"}], "formation_energy_with_fermi_level_at_valence_band_top_eV": {"0": 0.19, "-1": 0.2}, "formation_energy_with_fermi_level_in_mid_gap_eV": -0.08, "growth_for_these_energies": {"favours_the_defect": "most", "chemical_potentials_from_elements_at_0_K_eV": {"Al": -0.42, "Sn": -0.16}, "in_equilibrium_with": ["solid AlSb from the Materials Project", "solid ZnSb from the Materials Project"]}}, "structure": {"cell": {"a": 6.277, "c": 12.607}, "sites": [["Zn", "4a", 0, 0, 0], ["Sn", "4b", 0, 0, 0.5], ["Sb", "8d", 0.2234, 0.25, 0.125]], "relaxed_in": "r²SCAN+rVV10", "starting_structure": "a calculated one from the Materials Project"}, "ground_state": {"method": "r²SCAN+rVV10", "program": "our DFT code", "energy_above_hull_meV_per_atom": 0, "magnetic_order": "none"}, "notes_on_the_results": {"notes": ["Charges from +1 to −1 were calculated, in a supercell of 48 atoms whose images lie 11.8 Å apart. There, at one mean-value k-point, away from Γ, VASP relaxed six defect structures with PBEsol, and then, with r²SCAN+rVV10, the best at each charge that the defect held. A relaxation stops, often at its first step in the second functional, once it is predicted to gain under 4 meV more in the first or 8 meV in the second, and that gain is counted. One that runs out of steps may have up to 50 meV left. The size correction (after Kumagai and Oba) uses a static permittivity of 15.2 to 15.4 by axis, from our DFT code's perturbation theory with r²SCAN. That functional gives this crystal a direct gap of only 0.26 eV, so the permittivity is a rough one, from a coarse k-mesh that avoids the points of high symmetry.", "Aligned by the mean electrostatic potential, HSE06's valence-band top lies 0.15 eV below r²SCAN+rVV10's, and its conduction-band bottom 0.19 eV above r²SCAN+rVV10's, whose gap is 0.24 eV with the supercell's settings. Spin–orbit coupling is left out, and may narrow that gap by up to a few tenths of an eV. Unless it is said below, a deep level stays put while those edges move, so its depth changes by that edge's shift.", "The level (0/−1) is shallow: no deeper state of its hole was found by a search that began in PBEsol, and a hydrogen-like model with a calculated band mass of 0.28 free-electron masses binds it by roughly 0.016 eV.", "At a charge of −1, it has 4 Sb at 2.68 Å, where Sn had 4 Sb at 2.82 Å.", "With the Fermi level less than 0.37 eV below the conduction-band bottom its energy is below zero, so it would form until it had pushed the Fermi level back.", "The remaining notes are on the crystal's structure and ground state.", "In r²SCAN+rVV10, a gap as narrow as this crystal's is often half the real one, or less."]}, "run_times": {"this_property": ["Our DFT code, r²SCAN single point, 2 runs (8 atoms): 7 s (36 k-points) and 10 s (147 k-points) on 4 vCPUs (AMD EPYC).", "Our DFT code, r²SCAN single point with band energies, 5 runs (8 atoms): from 10 s (75 k-points, bands at 4 k-points) to 23 s (5×5×5 k-mesh, bands at 61 k-points) on 4 vCPUs (AMD EPYC), summing to 68 s.", "Our DFT code, HSE06 single point with band energies, 2 runs (8 atoms, 75 k-points, bands at 3 k-points): 73 s to 1.9 min each on 16 vCPUs (AMD EPYC).", "Our DFT code, r²SCAN DFPT permittivity and Born charges with their ground state (8 atoms, 32 k-points): 4.1 min on 4 vCPUs (AMD EPYC).", "Our DFT code, r²SCAN DFPT Γ-point phonons with their ground state (8 atoms, 32 k-points): 21 min on 4 vCPUs (AMD EPYC).", "pydefect, finite-size charge corrections, 5 runs: 2 s each on 4 vCPUs (Intel Xeon), summing to 10 s.", "Its runs, timed or not, include those on the perfect crystal, and any on an element, but not those behind its hull of competing phases."]}}